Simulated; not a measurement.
{"formula": "KRuBr5", "space_group": "P-1", "property": "band gap", "method": {"name": "HSE06, without phonons or spin–orbit coupling", "program": "dft", "known_error": "In our one test on a magnet of a 4d or 5d metal HSE06's gap was about 2 eV wider than the measured one, and in 44 magnetic insulators of 3d metals it missed by 0.7 eV on average."}, "notes": ["Whether the gap is direct is judged in the zone of the magnetic cell, which is twice as large as the crystal's primitive cell and folds its bands.", "The remaining notes are on the crystal's structure and ground state.", "r²SCAN+rVV10 can choose the wrong magnetic order, or give one to a crystal that really has none."], "caution": "The crystal's structure or ground state is in some doubt; see the notes after the results.", "structure": {"cell": {"a": 7.085, "b": 7.124, "c": 9.143, "alpha": 97.41, "beta": 105.91, "gamma": 110.44}, "sites": [["K", "2i", 0.2566, 0.5994, 0.3052], ["Ru", "1a", 0, 0, 0], ["Ru", "1b", 0, 0, 0.5], ["Br", "2i", 0.1745, 0.0664, 0.2941], ["Br", "2i", 0.1779, 0.7575, 0.9679], ["Br", "2i", 0.1926, 0.3821, 0.6205], ["Br", "2i", 0.3149, 0.9483, 0.6463], ["Br", "2i", 0.3207, 0.2871, 0.0154]], "relaxed_in": "r²SCAN+rVV10", "starting_structure": "a calculated one from the Alexandria database"}, "values": {"band_gap_eV": 1.27, "gap_type": "direct", "least_direct_gap_eV": 1.27}, "ground_state": {"method": "r²SCAN+rVV10", "program": "dft", "energy_above_hull_meV_per_atom": 31, "band_gap_eV": 0.3, "magnetic_order": "antiferromagnetic"}, "notes_on_the_results": {"notes": ["The remaining notes are on the crystal's structure and ground state.", "The crystal's relaxation began in space group C2/c with 14 atoms in the primitive cell, and didn't keep that symmetry.", "The ground state leaves out spin–orbit coupling, which is strong on Ru, and can change or remove the moments, and with them the order and any gap."]}, "run_times": {"this_property": ["HSE06 single point with band energies (28 atoms, 12 k-points, bands at 8 k-points, spin-polarised): 3.6 min on 32 vCPUs (Intel Xeon).", "PBEsol+U single point (28 atoms, 4 k-points, spin-polarised): 37 s on 4 vCPUs (Intel Xeon).", "PBEsol+U single point (28 atoms, 4 k-points, spin-polarised): 8 s on 16 vCPUs (Intel Xeon).", "PBEsol+U search for the lowest filling of the orbitals (28 atoms, 4 k-points, spin-polarised, light settings): 5.1 min on 4 vCPUs (Intel Xeon).", "HSE06 single point with band energies (28 atoms, 12 k-points, bands at 8 k-points, spin-polarised): 32 min on 32 vCPUs (Intel Xeon).", "Together these used 19 vCPU-hours."]}}